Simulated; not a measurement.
{"formula": "SrNi5Zn7", "space_group": "Imm2", "property": "electric field gradients and quadrupole couplings", "method": {"name": "r²SCAN", "program": "our DFT code", "known_error": "In our tests on 74 crystals, 83 quadrupole couplings of various elements lay typically 10% from the measured ones, and within 25% four times in five, though small ones can be far off."}, "notes": ["The gradients are for atoms at rest. Vzz is the tensor's principal value of largest size. A coupling is the size of eQVzz/h, for the isotope's tabulated quadrupole moment Q (Stone, IAEA, INDC(NDS)-0833, 2021). A site's number counts its element's sites in the structure's order."], "caution": "Some of these results are doubtful; see the notes after them.", "structure": {"cell": {"a": 4.989, "b": 8.546, "c": 8.477}, "sites": [["Sr", "2a", 0, 0, 0], ["Ni", "2b", 0, 0.5, 0.2689], ["Ni", "8e", 0.2483, 0.2509, 0.757], ["Zn", "2a", 0, 0, 0.3489], ["Zn", "2a", 0, 0, 0.661], ["Zn", "2b", 0, 0.5, 0.741], ["Zn", "4d", 0, 0.2769, 0.5031], ["Zn", "4d", 0, 0.3481, 0.0169]], "relaxed_in": "r²SCAN", "starting_structure": "a calculated one from the Alexandria database"}, "values": {"sites": {"Sr": {"Vzz_1e21_V_per_m2": 3.08, "asymmetry": 0.15, "isotope": "87Sr", "quadrupole_coupling_size_MHz": 22.7, "highest_NQR_line_MHz": 3.77}, "Ni1": {"Vzz_1e21_V_per_m2": -2.62, "asymmetry": 0.48, "isotope": "61Ni", "quadrupole_coupling_size_MHz": 10.3, "highest_NQR_line_MHz": 5.33}, "Ni2": {"Vzz_1e21_V_per_m2": -3.89, "asymmetry": 0.29, "isotope": "61Ni", "quadrupole_coupling_size_MHz": 15.3, "highest_NQR_line_MHz": 7.73}, "Zn1": {"Vzz_1e21_V_per_m2": 5.4, "asymmetry": 0.95, "Vzz_axis": "along c (towards a neighbouring Zn)", "isotope": "67Zn", "quadrupole_coupling_size_MHz": 15.9, "highest_NQR_line_MHz": 4.25}, "Zn2": {"Vzz_1e21_V_per_m2": 6.02, "asymmetry": 0.56, "Vzz_axis": "along c (along its bonds to Sr and Zn)", "isotope": "67Zn", "quadrupole_coupling_size_MHz": 17.7, "highest_NQR_line_MHz": 5.04}, "Zn3": {"Vzz_1e21_V_per_m2": -7.89, "asymmetry": 0.75, "Vzz_axis": "along b", "isotope": "67Zn", "quadrupole_coupling_size_MHz": 23.3, "highest_NQR_line_MHz": 6.42}, "Zn4": {"Vzz_1e21_V_per_m2": -7.75, "asymmetry": 0.52, "Vzz_axis": "along c", "isotope": "67Zn", "quadrupole_coupling_size_MHz": 22.9, "highest_NQR_line_MHz": 6.54}, "Zn5": {"Vzz_1e21_V_per_m2": -6.15, "asymmetry": 0.36, "Vzz_axis": "at 25° to its shortest bond (to Ni)", "isotope": "67Zn", "quadrupole_coupling_size_MHz": 18.1, "highest_NQR_line_MHz": 5.31}}}, "ground_state": {"method": "r²SCAN", "program": "our DFT code", "energy_above_hull_meV_per_atom": 58, "magnetic_order": "none"}, "notes_on_the_results": {"notes": ["The gradient at Ni1 and Ni2 is less sure than the known error says. In our repeats of gradients over 0.3 × 10²¹ V/m² that passed our other checks, our DFT code's and VASP's sizes differed by over a quarter at 17 of 48 sites of Ni and 12 of 44 of Ir, against 4% of all others.", "At Sr, Ni1 and Ni2, a coarser mesh of k-points may change the gradient by up to a quarter, or by 0.04 × 10²¹ V/m² where it is small.", "Where the asymmetry is near 1, Vzz's sign and axis say little."]}, "run_times": {"this_property": ["Our DFT code, r²SCAN single point with electric field gradients, 2 runs (13 atoms): 27 s (500 k-points) and 37 s (1,215 k-points) on 16 vCPUs."]}}